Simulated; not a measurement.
{"formula": "Sr3Cu2O4F2", "space_group": "I4/mmm", "property": "dielectric response", "method": {"name": "r²SCAN finite displacements for the vibrations and the Born charges, by forces and Berry phases, and HSE06 perturbation theory for the electronic permittivity, at 0 K, in its magnetic order and averaged over that order's domains", "program": "dft", "known_error": "In our tests of this method on magnetic insulators in which HSE06 gave a value, most of them with a U, the electronic permittivity was typically 5% from the measured one (12 crystals, whose mean errors reached 10%), and the static one typically 7% (15, many measured at room temperature, whose mean errors reached 21%)."}, "notes": ["Perturbation theory here doesn't take r²SCAN with spin, so the electronic permittivity is HSE06's, on the same structure.", "The indices and the reflectance, at normal incidence, hold well below the gap and above the vibrations, and the polarisability is by Clausius and Mossotti's relation. A single permittivity is a mean over directions, and the single index and the reflectance follow from the mean electronic permittivity. The principal indices are listed lowest first, and the birefringence is their spread.", "Tensors have x along a and y in the plane of a and b, and a Born tensor is that of the atom at its site's listed position, with a row for each direction of the field. An element's sites are numbered in the structure's order.", "The listed frequencies are harmonic, at Γ and transverse, with each degenerate set given once. Stability away from Γ wasn't calculated.", "The remaining notes are on the crystal's structure and ground state.", "r²SCAN can choose the wrong magnetic order, or give one to a crystal that really has none."], "caution": "Some of these results are doubtful; see the notes after them.", "values": {"static_permittivity": 23.0, "electronic_permittivity": 3.81, "ionic_permittivity": 19.2, "refractive_index": 1.95, "principal_refractive_indices": [1.738, 2.049, 2.049], "birefringence": 0.31, "reflectance_below_the_gap": 0.104, "electronic_polarisability_Å3_per_formula_unit": 17.5, "static_permittivity_tensor": [[30.1, 0, 0], [0, 30.1, 0], [0, 0, 8.84]], "electronic_permittivity_tensor": [[4.2, 0, 0], [0, 4.2, 0], [0, 0, 3.02]], "born_charges_e": [{"site": "Sr1", "mean": 2.28, "tensor": [[2.3, 0, 0], [0, 2.3, 0], [0, 0, 2.24]]}, {"site": "Sr2", "mean": 2.51, "tensor": [[2.3, 0, 0], [0, 2.3, 0], [0, 0, 2.94]]}, {"site": "Cu", "mean": 1.89, "tensor": [[2.56, 0, 0], [0, 2.56, 0], [0, 0, 0.54]]}, {"site": "O", "mean": -2.06, "tensor": [[-3.13, 0, 0], [0, -1.73, 0], [0, 0, -1.32]]}, {"site": "F", "mean": -1.42, "tensor": [[-1.14, 0, 0], [0, -1.14, 0], [0, 0, -1.97]]}], "infrared_active_frequencies_cm-1": [54, 114, 160, 177, 197, 272, 358, 377, 574], "permittivity_that_each_adds": [14.6, 0.03, 0.1, 0.75, 0.61, 1.2, 1.21, 0.03, 0.72], "other_optical_frequencies_cm-1": [64, 127, 130, 168, 198, 226, 270, 284, 367, 420, 573], "highest_polar_longitudinal_frequency_cm-1": 664}, "structure": {"cell": {"a": 3.87, "c": 20.22}, "sites": [["Sr", "2a", 0, 0, 0], ["Sr", "4e", 0, 0, 0.1688], ["Cu", "4e", 0, 0, 0.4161], ["O", "8g", 0, 0.5, 0.0864], ["F", "4e", 0, 0, 0.2911]], "relaxed_in": "r²SCAN", "starting_structure": "a calculated one from the Open Quantum Materials Database"}, "ground_state": {"method": "r²SCAN", "program": "dft", "energy_above_hull_meV_per_atom": 31, "magnetic_order": "antiferromagnetic"}, "notes_on_the_results": {"notes": ["Of the 19.2 that the ions add to the mean permittivity, 14.6 comes from the vibration at 54 cm⁻¹ (kinetic energy 89% F). The polar vibrations' mean frequency, weighted by what each adds and taken over inverse squares, is 62 cm⁻¹.", "The lowest optical vibration's kinetic energy is 89% F, and the highest one's 87% O and 12% Cu.", "Where the gap without exact exchange is narrow or closed, as it is here, HSE06's electronic permittivity can be far off.", "Whether it has a gap depends on its magnetic state, since it is a metal in at least one other that was tried.", "The structure's symmetry forbids piezoelectricity.", "For comparison, the crystal was relaxed again and calculated wholly in PBEsol, with a U of 7 eV on Cu. Its volume there is 0.8% smaller. Its gap on the k-mesh is then 0.56 eV. That gives a mean electronic permittivity of 5.92 and no firm static one, with the lowest vibration at 10 cm⁻¹. That relaxation, and any run in PBEsol with phonons or Berry phases, count in this record's times, but not in its values.", "The remaining notes are on the crystal's structure and ground state.", "Without a U, the gap in r²SCAN of a compound with moments on an open d shell can be several times too narrow."]}, "run_times": {"this_property": ["r²SCAN finite-difference Γ-point phonons with their ground state, 2 runs (22 atoms, spin-polarised): 6.0 min (72 k-points) and 27 min (320 k-points) on 16 vCPUs (Intel Xeon).", "r²SCAN single point with Berry-phase polarisation, 15 runs (22 atoms, 7×7×7 k-mesh, spin-polarised): 31 s to 4.1 min each on 16 vCPUs, summing to 29 min.", "HSE06 single point (22 atoms, 32 k-points, spin-polarised): 39 s on 16 vCPUs (AMD EPYC).", "HSE06 DFPT permittivity and Born charges with their ground state (22 atoms, 32 k-points, further k-points of its own for the field's response, spin-polarised): 6.6 min on 32 vCPUs (Intel Xeon).", "PBEsol+U single point, 4 runs (22 atoms, spin-polarised): from 10 s (24 k-points, light settings) to 17 s (36 k-points) on 4 vCPUs (Intel Xeon), summing to 54 s.", "PBEsol+U single point, 2 runs (22 atoms, spin-polarised): 24 s (128 k-points) and 25 s (160 k-points) on 16 vCPUs (Intel Xeon).", "PBEsol+U search for the lowest filling of the orbitals, 2 runs (22 atoms, 15 k-points, spin-polarised, light settings): 11 to 20 s each on 4 vCPUs (Intel Xeon).", "PBEsol+U relaxation (22 atoms, 64 k-points, spin-polarised, 6 steps): 13 s on 16 vCPUs (AMD EPYC).", "PBEsol+U single point with band energies, 2 runs (22 atoms, 128 k-points, spin-polarised): 24 s (bands at 99 k-points) and 27 s (bands at 35 k-points) on 16 vCPUs.", "PBEsol+U DFPT Γ-point phonons, permittivity and Born charges with their ground state (22 atoms, 72 k-points, 189-point k-mesh for the density and further k-points of its own for the field's response, spin-polarised): 6.8 min on 16 vCPUs (Intel Xeon).", "PBEsol+U DFPT Γ-point phonons with their ground state (22 atoms, 320 k-points, spin-polarised): 3.3 min on 16 vCPUs (AMD EPYC).", "Together these used 24 vCPU-hours."]}}